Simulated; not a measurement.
{"formula": "AuGeAs", "space_group": "C2", "property": "Seebeck coefficient against doping and temperature", "of": {"carriers": "electrons"}, "method": {"name": "Boltzmann equation at a constant relaxation time, on HSE06's bands with spin–orbit coupling, as our own script fitted them to its levels and r²SCAN's", "program": "The DFT code and BoltzTraP2 26.3.1", "known_error": "In our tests on 16 doped crystals with gaps under 1 eV in r²SCAN, it missed 66 measured coefficients by 20 μV/K in the median, and nine in ten by under 70."}, "notes": ["BoltzTraP2 interpolated the bands from 612 k-points that symmetry leaves distinct, and misses further points near the edges by about 3 meV.", "Each mass is that of one parabolic band with as many electrons and the same conductivity or Seebeck coefficient. Those are of the electrons alone, and count the undoped crystal's own among them.", "The values without an axis are for grains of all orientations side by side. In so low a symmetry the axes are the conductivity's principal ones, which are found anew at each doping and temperature.", "While one sign of carrier conducts, the coefficient depends on how the relaxation time changes with energy, and not on its length. The second set of values has scattering in proportion to the density of states, which in doped crystals missed measurements by more, nearly always falling short, and sometimes had the wrong sign.", "Doping only moves the Fermi level in the static crystal's bands, which is crude at 10²¹ per cm³. Phonon drag and polarons are left out, and whether the crystal can be so doped or so heated isn't calculated."], "caution": "Some of these results are doubtful; see the notes after them.", "values": {"net_doping_per_cm3": [1e+18, 1e+19, 1e+20, 1e+21], "seebeck_coefficient_microvolt_per_K": {"300 K": [-364, -192, -100, -46], "600 K": [-423, -341, -192, -84], "900 K": [-35, -308, -256, -114]}, "seebeck_coefficient_with_scattering_by_density_of_states_microvolt_per_K": {"300 K": [-275, -99, -2, -25], "600 K": [-335, -203, -54, -36], "900 K": [-55, -205, -115, -51]}, "seebeck_coefficient_by_axis_microvolt_per_K": {"best conducting": {"300 K": [-361, -188, -91, -50], "600 K": [-458, -326, -174, -90], "900 K": [71, -266, -267, -121]}, "second": {"300 K": [-366, -195, -107, -38], "600 K": [-367, -351, -202, -73], "900 K": [-137, -331, -237, -103]}, "third": {"300 K": [-373, -202, -112, -53], "600 K": [-490, -363, -212, -90], "900 K": [-239, -378, -276, -117]}}, "conductivity_over_relaxation_time_1e18_per_ohm_m_s": {"300 K": [0.19, 1.7, 13, 76], "600 K": [0.16, 1.3, 11, 73], "900 K": [0.82, 1.3, 9.2, 69]}, "conductivity_over_relaxation_time_by_axis_1e18_per_ohm_m_s": {"best conducting": {"300 K": [0.27, 2.5, 17, 110], "600 K": [0.21, 1.7, 14, 100], "900 K": [1.4, 1.8, 12, 100]}, "second": {"300 K": [0.22, 2.1, 15, 80], "600 K": [0.2, 1.6, 14, 76], "900 K": [0.84, 1.5, 11, 72]}, "third": {"300 K": [0.069, 0.65, 5.2, 41], "600 K": [0.063, 0.53, 4.8, 39], "900 K": [0.28, 0.56, 4.4, 37]}}, "undoped_seebeck_coefficient_microvolt_per_K": {"300 K": -146, "600 K": -17, "900 K": 19}, "undoped_seebeck_coefficient_with_scattering_by_density_of_states_microvolt_per_K": {"300 K": -417, "600 K": -118, "900 K": -20}, "undoped_seebeck_coefficient_by_axis_microvolt_per_K": {"best conducting": {"300 K": 190, "600 K": 162, "900 K": 123}, "second": {"300 K": -526, "600 K": -222, "900 K": -87}, "third": {"300 K": -634, "600 K": -335, "900 K": -198}}, "undoped_conductivity_over_relaxation_time_1e18_per_ohm_m_s": {"300 K": 0.0003, "600 K": 0.086, "900 K": 0.82}, "undoped_conductivity_over_relaxation_time_by_axis_1e18_per_ohm_m_s": {"best conducting": {"300 K": 0.00049, "600 K": 0.15, "900 K": 1.4}, "second": {"300 K": 0.00033, "600 K": 0.087, "900 K": 0.81}, "third": {"300 K": 8.1e-05, "600 K": 0.025, "900 K": 0.27}}, "undoped_carriers_of_each_sign_per_cm3": {"300 K": 930000000000000.0, "600 K": 3.4e+17, "900 K": 3.9e+18}, "fermi_level_above_the_conduction_band_bottom_eV": {"300 K": [-0.04, 0.03, 0.14, 0.33], "600 K": [-0.16, -0.04, 0.1, 0.32], "900 K": [-0.22, -0.14, 0.04, 0.3]}, "conductivity_mass_in_electron_masses": {"300 K": [0.15, 0.16, 0.22, 0.37], "600 K": [0.21, 0.22, 0.26, 0.38], "900 K": [0.28, 0.28, 0.31, 0.41]}, "seebeck_mass_in_electron_masses": {"300 K": [0.37, 0.42, 0.78, 1.6], "600 K": [0.68, 0.71, 0.96, 1.5], "900 K": [0.99, 1.0, 1.1, 1.4]}, "highest_power_factor_over_relaxation_time_1e10_W_per_m_K2_s": {"300 K": 19, "600 K": 56, "900 K": 94}, "doping_at_that_power_factor_per_cm3": {"300 K": 5e+20, "600 K": 6e+20, "900 K": 7e+20}, "seebeck_coefficient_at_that_power_factor_microvolt_per_K": {"300 K": -64, "600 K": -111, "900 K": -139}, "with_a_coefficient_of_at_least_100_microvolt_per_K": {"highest_power_factor_over_relaxation_time_1e10_W_per_m_K2_s": {"300 K": 13}, "doping_at_that_power_factor_per_cm3": {"300 K": 1e+20}, "seebeck_coefficient_at_that_power_factor_microvolt_per_K": {"300 K": -100}}, "gap_of_these_bands_eV": 0.46}, "structure": {"cell": {"a": 7.51, "b": 6.267, "c": 6.338, "beta": 118.85}, "sites": [["Au", "4c", 0.2486, 0, 0.2468], ["Ge", "4c", 0.1858, 0.3693, 0.0791], ["As", "4c", 0.1853, 0.1255, 0.5851]], "relaxed_in": "r²SCAN", "starting_structure": "a calculated one from the Materials Project"}, "ground_state": {"method": "r²SCAN", "program": "dft", "energy_above_hull_meV_per_atom": 36, "magnetic_order": "none"}, "notes_on_the_results": {"notes": ["The bands are r²SCAN's, corrected by a fit to HSE06's own levels at 65 k-points. Near the edges the fit misses a point that is left out of it by about 10 meV, on average.", "The bands have a gap of 0.46 eV, against a gap of 0.28 eV in r²SCAN with spin–orbit coupling. HSE06 was made self-consistent on a thin k-mesh, which can widen a narrow gap by about 0.05 eV.", "Within 0.3 eV of their bottom, the conduction bands have minima at a point near k = (0.35, 0.44, −0.53) (4 valleys, in one spin–orbit branch), at a point near k = (0.32, 0.42, −0.54) (4 valleys, in one spin–orbit branch, 0.08 eV higher), at a point near k = (0.17, 0, 0.1) (2 valleys, in one spin–orbit branch, 0.17 eV higher), at a point near k = (0.17, 0, 0.1) (2 valleys, in one spin–orbit branch, 0.21 eV higher) and further off at other points. Here k is in the reciprocal axes of the conventional cell. Valleys with a barrier of under 15 meV between them count as one. Where the coupling parts the spins, a valley that is named for a point may lie beside it.", "The undoped crystal's own electrons and holes change the coefficient by 10 μV/K or more up to 10¹⁸ per cm³ at 600 K and up to 10¹⁹ at 900 K, and the second set's often at heavier doping and lower temperature too. Those values hang on the gap, and on giving electrons and holes the same relaxation time.", "The undoped values hang on the gap, and the coefficient above all on the assumption that electrons and holes have the same relaxation time. At 900 K the two sets disagree even in its sign, so the bands alone don't settle it. At 300 K they hold only for a perfect crystal, since a real one's defects can outnumber so few carriers.", "The highest power factor is sought among the dopings of 10¹⁷ to 10²¹ per cm³ that give the coefficient the carriers' own sign, and leave the Fermi level within 0.5 eV of the gap. At 300 K its coefficient is under 100 μV/K in size, so the carriers' own conduction of heat would leave a poor thermoelectric.", "The remaining notes are on the crystal's structure and ground state.", "The crystal lies 36 meV per atom above another structure of this formula, one from our own calculations in space group Cc.", "In r²SCAN, a gap as narrow as this crystal's is often half the real one, or less."]}, "run_times": {"this_property": ["r²SCAN+SOC single point with band energies, 8 runs (6 atoms, 144 k-points): from 10 s (bands at 6 k-points) to 29 s (bands at 148 k-points) on 16 vCPUs (AMD EPYC), summing to 2.8 min.", "Gaussian-process model of a hybrid's correction to the bands, 4 runs: 2 s each on 4 vCPUs (AMD EPYC), summing to 8 s.", "HSE06+SOC single point with band energies, 3 runs (6 atoms, 32 k-points, light settings): from 51 s (bands at 20 k-points) to 64 s (bands at 16 k-points) on 16 vCPUs (AMD EPYC), summing to 2.8 min.", "BoltzTraP2, band interpolation and Boltzmann transport (6 atoms, 8 bands, 612 irreducible k-points): 8 s on 4 vCPUs (AMD EPYC).", "BoltzTraP2, band interpolation and search for valleys (6 atoms, 8 bands, 612 irreducible k-points): 5 s on 4 vCPUs (AMD EPYC).", "Together these used 90 vCPU-minutes."]}}